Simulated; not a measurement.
{"formula": "KCrF6", "space_group": "R-3", "property": "electronic permittivity and Born charges", "method": {"name": "HSE06 perturbation theory, with the ions held, on the structure from r²SCAN+U (U = 1 eV on Cr), in its magnetic order", "program": "dft", "known_error": "In our tests of HSE06 on 15 magnetic insulators, beside four in which it gave no value or didn't finish, the electronic permittivity was typically 6% from the measured one, and no crystal's mean error was much over 10%, except in two compounds of Eu, whose values were 20 and 51% too high."}, "notes": ["The indices and the reflectance, at normal incidence, hold well below the gap and above the vibrations, and the polarisability is by Clausius and Mossotti's relation. A single permittivity is a mean over directions, and the single index and the reflectance follow from the mean electronic permittivity. The principal indices are listed lowest first, and the birefringence is their spread.", "Tensors have x along a and y in the plane of a and b, and a Born tensor is that of the atom at its site's listed position, with a row for each direction of the field.", "The remaining notes are on the crystal's structure and ground state.", "In our tests on five chlorides and bromides, the gap in r²SCAN with a U was up to 1.5 eV too narrow. We have tested no fluoride, whose gap may be several eV too narrow.", "r²SCAN+U can choose the wrong magnetic order, or give one to a crystal that really has none."], "caution": "Some of these results are doubtful; see the notes after them.", "structure": {"cell": {"a": 7.3, "c": 7.15}, "sites": [["K", "3a", 0, 0, 0], ["Cr", "3b", 0, 0, 0.5], ["F", "18f", 0.0704, 0.2232, 0.6431]], "relaxed_in": "r²SCAN+U (U = 1 eV on Cr)", "starting_structure": "a calculated one from the Materials Project"}, "values": {"electronic_permittivity": 2.41, "refractive_index": 1.55, "principal_refractive_indices": [1.548, 1.548, 1.565], "birefringence": 0.017, "reflectance_below_the_gap": 0.047, "electronic_polarisability_Å3_per_formula_unit": 8.42, "electronic_permittivity_tensor": [[2.4, 0, 0], [0, 2.4, 0], [0, 0, 2.45]], "born_charges_e": [{"site": "K", "mean": 1.33, "tensor": [[1.31, -0.05, 0], [0.05, 1.31, 0], [0, 0, 1.39]]}, {"site": "Cr", "mean": 4.53, "tensor": [[4.45, 0.08, 0], [-0.08, 4.45, 0], [0, 0, 4.7]]}, {"site": "F", "mean": -0.98, "tensor": [[-0.56, 0.16, 0.16], [0.17, -1.36, -0.67], [0.13, -0.66, -1.01]]}]}, "ground_state": {"method": "r²SCAN+U", "program": "dft", "energy_above_hull_meV_per_atom": 0, "magnetic_order": "ferromagnetic", "kind_of_order_is_decided_in_this_method": false}, "notes_on_the_results": {"notes": ["Where the gap without exact exchange is narrow or closed, as it is here, HSE06's electronic permittivity can be far off.", "The structure's stability wasn't tested in HSE06. In r²SCAN+U a vibration at Γ is imaginary, at 111i cm⁻¹.", "The remaining notes are on the crystal's structure and ground state.", "The magnetic order is undecided, since the lowest states are too close to rank with confidence."]}, "run_times": {"this_property": ["HSE06 single point (8 atoms, 81 k-points, spin-polarised): 57 s on 16 vCPUs (AMD EPYC).", "HSE06 DFPT permittivity and Born charges with their ground state (8 atoms, 81 k-points, further k-points of its own for the field's response, spin-polarised): 4.2 min on 16 vCPUs (Intel Xeon).", "Together these used 82 vCPU-minutes."]}}